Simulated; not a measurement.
{"formula": "C12H8Cl2CoN4S2", "space_group": "P-1", "property": "electric field gradients and quadrupole couplings", "method": {"name": "r²SCAN+rVV10", "program": "dft", "known_error": "In our tests on 74 crystals, none a known magnet or with a U, 83 quadrupole couplings lay typically 10% from the measured ones, but small ones can be far off, and in four salts with nearly degenerate d orbitals Fe's Mössbauer splittings were mostly 1.6 to 3 times too large."}, "notes": ["The gradients are for atoms at rest. Vzz is the tensor's principal value of largest size. A coupling is the size of eQVzz/h, for the isotope's tabulated quadrupole moment Q (Stone, IAEA, INDC(NDS)-0833, 2021). A site's number counts its element's sites in the structure's order.", "The gradients are those of the magnetic state, whose order, uneven filling of the orbitals or slight distortion can give a site a gradient or an asymmetry that the structure's symmetry forbids. Where it makes a site's atoms differ, the largest is given. An NQR line leaves out the hyperfine field of that order, which would split it.", "Our tests had no ²H, and no ¹⁴N in a molecule. Where water or a CH₃, NH₃ or NH₄ group turns, a measured coupling is an average, and can be far smaller.", "The remaining notes are on the crystal's structure and ground state.", "Without a U, the gap in r²SCAN+rVV10 of a compound with moments on an open d shell can be several times too narrow.", "r²SCAN+rVV10 can choose the wrong magnetic order, or give one to a crystal that really has none."], "caution": "Some of these results are doubtful; see the notes after them.", "values": {"sites": {"Co1": {"Vzz_1e21_V_per_m2": 10.3, "asymmetry": 0.35, "isotope": "59Co", "quadrupole_coupling_size_MHz": 105, "highest_NQR_line_MHz": 22.2}, "Co2": {"Vzz_1e21_V_per_m2": -4.21, "asymmetry": 0.48, "isotope": "59Co", "quadrupole_coupling_size_MHz": 42.8, "highest_NQR_line_MHz": 8.95}, "C1": {"Vzz_1e21_V_per_m2": 3.15, "asymmetry": 0.71}, "C2": {"Vzz_1e21_V_per_m2": 2.37, "asymmetry": 0.24}, "C3": {"Vzz_1e21_V_per_m2": -3.21, "asymmetry": 0.17}, "C4": {"Vzz_1e21_V_per_m2": -3.93, "asymmetry": 0.26}, "C5": {"Vzz_1e21_V_per_m2": 3.29, "asymmetry": 0.73}, "C6": {"Vzz_1e21_V_per_m2": 2.51, "asymmetry": 0.26}, "C7": {"Vzz_1e21_V_per_m2": -3.83, "asymmetry": 0.19}, "C8": {"Vzz_1e21_V_per_m2": 2.36, "asymmetry": 0.26}, "C9": {"Vzz_1e21_V_per_m2": 3.18, "asymmetry": 0.91}, "C10": {"Vzz_1e21_V_per_m2": 2.3, "asymmetry": 0.22}, "C11": {"Vzz_1e21_V_per_m2": -2.87, "asymmetry": 0.06}, "C12": {"Vzz_1e21_V_per_m2": 2.96, "asymmetry": 0.92}, "N1": {"Vzz_1e21_V_per_m2": -2.8, "asymmetry": 0.29, "isotope": "14N", "quadrupole_coupling_size_MHz": 1.38, "highest_NQR_line_MHz": 1.14}, "N2": {"Vzz_1e21_V_per_m2": -7.02, "asymmetry": 0.15, "isotope": "14N", "quadrupole_coupling_size_MHz": 3.47, "highest_NQR_line_MHz": 2.74}, "N3": {"Vzz_1e21_V_per_m2": -5.02, "asymmetry": 0.02, "isotope": "14N", "quadrupole_coupling_size_MHz": 2.48, "highest_NQR_line_MHz": 1.88}, "N4": {"Vzz_1e21_V_per_m2": -2.09, "asymmetry": 0.53, "isotope": "14N", "quadrupole_coupling_size_MHz": 1.03, "highest_NQR_line_MHz": 0.913}, "H1": {"Vzz_1e21_V_per_m2": 2.92, "asymmetry": 0.07, "isotope": "2H", "quadrupole_coupling_size_MHz": 0.202, "highest_NQR_line_MHz": 0.155}, "H2": {"Vzz_1e21_V_per_m2": 2.81, "asymmetry": 0.08, "isotope": "2H", "quadrupole_coupling_size_MHz": 0.194, "highest_NQR_line_MHz": 0.15}, "H3": {"Vzz_1e21_V_per_m2": 2.85, "asymmetry": 0.06, "isotope": "2H", "quadrupole_coupling_size_MHz": 0.197, "highest_NQR_line_MHz": 0.151}, "H4": {"Vzz_1e21_V_per_m2": 2.81, "asymmetry": 0.08, "isotope": "2H", "quadrupole_coupling_size_MHz": 0.194, "highest_NQR_line_MHz": 0.149}, "H5": {"Vzz_1e21_V_per_m2": 2.8, "asymmetry": 0.08, "isotope": "2H", "quadrupole_coupling_size_MHz": 0.194, "highest_NQR_line_MHz": 0.149}, "H6": {"Vzz_1e21_V_per_m2": 2.89, "asymmetry": 0.05, "isotope": "2H", "quadrupole_coupling_size_MHz": 0.2, "highest_NQR_line_MHz": 0.153}, "H7": {"Vzz_1e21_V_per_m2": 2.94, "asymmetry": 0.07, "isotope": "2H", "quadrupole_coupling_size_MHz": 0.203, "highest_NQR_line_MHz": 0.156}, "H8": {"Vzz_1e21_V_per_m2": 2.85, "asymmetry": 0.08, "isotope": "2H", "quadrupole_coupling_size_MHz": 0.197, "highest_NQR_line_MHz": 0.152}, "S1": {"Vzz_1e21_V_per_m2": 20.1, "asymmetry": 0.27, "isotope": "33S", "quadrupole_coupling_size_MHz": 33.7, "highest_NQR_line_MHz": 17.1}, "S2": {"Vzz_1e21_V_per_m2": 21.7, "asymmetry": 0.22, "isotope": "33S", "quadrupole_coupling_size_MHz": 36.4, "highest_NQR_line_MHz": 18.3}, "Cl1": {"Vzz_1e21_V_per_m2": 35.7, "asymmetry": 0.18, "Vzz_axis": "towards a neighbouring C", "isotope": "35Cl", "quadrupole_coupling_size_MHz": 70.4, "highest_NQR_line_MHz": 35.4}, "Cl2": {"Vzz_1e21_V_per_m2": 34.8, "asymmetry": 0.14, "Vzz_axis": "towards a neighbouring C", "isotope": "35Cl", "quadrupole_coupling_size_MHz": 68.7, "highest_NQR_line_MHz": 34.5}}}, "structure": {"cell": {"a": 7.983, "b": 9.184, "c": 10.438, "alpha": 72.77, "beta": 83.65, "gamma": 81.29}, "sites": [["Co", "1a", 0, 0, 0], ["Co", "1e", 0.5, 0.5, 0], ["C", "2i", 0.0121, 0.8648, 0.7622], ["C", "2i", 0.0355, 0.1608, 0.3521], ["C", "2i", 0.1121, 0.6454, 0.0971], ["C", "2i", 0.1932, 0.0921, 0.3969], ["C", "2i", 0.2364, 0.979, 0.217], ["C", "2i", 0.2412, 0.4274, 0.6978], ["C", "2i", 0.2853, 0.5419, 0.5838], ["C", "2i", 0.2979, 1.0019, 0.3275], ["C", "2i", 0.3075, 0.4188, 0.8175], ["C", "2i", 0.3932, 0.6429, 0.5931], ["C", "2i", 0.396, 0.8436, 0.9294], ["C", "2i", 0.4532, 0.6261, 0.7164], ["N", "2i", 0.0542, 0.7746, 0.0808], ["N", "2i", 0.0845, 0.0444, 0.1719], ["N", "2i", 0.4118, 0.516, 0.8279], ["N", "2i", 0.4554, 0.7144, 0.9624], ["H", "2i", 0.0469, 0.7667, 0.5963], ["H", "2i", 0.1329, 0.8111, 0.8028], ["H", "2i", 0.1561, 0.3471, 0.6958], ["H", "2i", 0.2751, 0.3319, 0.9088], ["H", "2i", 0.3124, 0.9064, 0.1619], ["H", "2i", 0.4244, 0.952, 0.3566], ["H", "2i", 0.4319, 0.7322, 0.5061], ["H", "2i", 0.4616, 0.2981, 0.273], ["S", "2i", 0.1914, 0.4672, 0.1208], ["S", "2i", 0.309, 0.0219, 0.8857], ["Cl", "2i", 0.2074, 0.5612, 0.4313], ["Cl", "2i", 0.2581, 0.1163, 0.541]], "relaxed_in": "r²SCAN+rVV10", "starting_structure": "a measured one from the Crystallography Open Database"}, "ground_state": {"method": "r²SCAN+rVV10", "program": "dft", "energy_above_hull_meV_per_atom": 341, "magnetic_order": "ferrimagnetic", "kind_of_order_is_decided_in_this_method": false}, "notes_on_the_results": {"notes": ["By Löwdin's projections, Cl1's p orbital along the axis of Vzz holds 1.26 electrons, and the two across it 1.93 each on average; Cl2's p orbital along the axis of Vzz holds 1.27 electrons, and the two across it 1.93 each on average. These counts move charge from anions to cations, so they compare only between sites with like neighbours, and to about 0.03 electron. In our tests such counts followed large changes of a gradient, but not always those of about 10%.", "Where the asymmetry is near 1, Vzz's sign and axis say little.", "The remaining notes are on the crystal's structure and ground state.", "Its volume ends 6% smaller than in the measured structure from which it began. The calculation leaves out thermal and zero-point expansion.", "An atom of Co has a shortest bond of 1.88 Å, against 2.05 in the starting structure. So it may have ended in a lower spin state than the real crystal's, and then the structure, moments and gap aren't the real one's.", "The magnetic order is undecided, since the lowest states are too close to rank with confidence."]}, "run_times": {"this_property": ["r²SCAN+rVV10 single point with electric field gradients, with its SCF unconverged (58 atoms, 64 k-points, spin-polarised): 11 min on 16 vCPUs (AMD EPYC).", "r²SCAN+rVV10 single point with electric field gradients (58 atoms, 64 k-points, spin-polarised): 6.1 min on 16 vCPUs (AMD EPYC).", "r²SCAN+rVV10 single point, with its SCF unconverged (58 atoms, 64 k-points, spin-polarised): 9.9 min on 16 vCPUs (AMD EPYC).", "r²SCAN+rVV10 single point (58 atoms, 64 k-points, spin-polarised): 7.1 min on 32 vCPUs (AMD EPYC).", "Together these used 11 vCPU-hours."]}}